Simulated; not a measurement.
{"formula": "VMn3Pd12", "space_group": "P4/mmm", "property": "electric field gradients and quadrupole couplings", "method": {"name": "r²SCAN", "program": "our DFT code", "known_error": "In our tests on 74 crystals, none a known magnet or with a U, 83 quadrupole couplings lay typically 10% from the measured ones, but small ones can be far off, and in four salts with nearly degenerate d orbitals Fe's Mössbauer splittings were mostly 1.6 to 3 times too large."}, "notes": ["The gradients are for atoms at rest. Vzz is the tensor's principal value of largest size. A coupling is the size of eQVzz/h, for the isotope's tabulated quadrupole moment Q (Stone, IAEA, INDC(NDS)-0833, 2021). A site's number counts its element's sites in the structure's order.", "The gradients are those of the magnetic state, whose order, uneven filling of the orbitals or slight distortion can give a site a gradient or an asymmetry that the structure's symmetry forbids. Where it makes a site's atoms differ, the largest is given. An NQR line leaves out the hyperfine field of that order, which would split it.", "The remaining notes are on the crystal's structure and ground state.", "r²SCAN can give a metal moments that are too large, or that the real one lacks, and can choose the wrong order."], "caution": "Some of these results are doubtful; see the notes after them.", "values": {"sites": {"V": {"Vzz_1e21_V_per_m2": -0.64, "asymmetry": 0.0, "Vzz_axis": "along c", "isotope": "51V", "quadrupole_coupling_size_MHz": 0.802, "highest_NQR_line_MHz": 0.172}, "Mn1": {"Vzz_1e21_V_per_m2": -0.02}, "Mn2": {"Vzz_1e21_V_per_m2": 0.31, "asymmetry": 0.0, "isotope": "55Mn", "quadrupole_coupling_size_MHz": 2.51, "highest_NQR_line_MHz": 0.752}, "Pd1": {"Vzz_1e21_V_per_m2": -7.55, "asymmetry": 0.0, "isotope": "105Pd", "quadrupole_coupling_size_MHz": 120, "highest_NQR_line_MHz": 36.1}, "Pd2": {"Vzz_1e21_V_per_m2": -2.21, "asymmetry": 0.0, "isotope": "105Pd", "quadrupole_coupling_size_MHz": 35.3, "highest_NQR_line_MHz": 10.6}, "Pd3": {"Vzz_1e21_V_per_m2": -2.59, "asymmetry": 0.0, "isotope": "105Pd", "quadrupole_coupling_size_MHz": 41.4, "highest_NQR_line_MHz": 12.4}, "Pd4": {"Vzz_1e21_V_per_m2": -4.95, "asymmetry": 0.04, "isotope": "105Pd", "quadrupole_coupling_size_MHz": 79.1, "highest_NQR_line_MHz": 23.7}, "Pd5": {"Vzz_1e21_V_per_m2": -2.32, "asymmetry": 0.28, "isotope": "105Pd", "quadrupole_coupling_size_MHz": 37.0, "highest_NQR_line_MHz": 10.9}}}, "structure": {"cell": {"a": 3.883, "c": 15.654}, "sites": [["V", "1a", 0, 0, 0], ["Mn", "1b", 0, 0, 0.5], ["Mn", "2g", 0, 0, 0.251], ["Pd", "1c", 0.5, 0.5, 0], ["Pd", "1d", 0.5, 0.5, 0.5], ["Pd", "2h", 0.5, 0.5, 0.248], ["Pd", "4i", 0, 0.5, 0.1214], ["Pd", "4i", 0, 0.5, 0.3746]], "relaxed_in": "r²SCAN", "starting_structure": "a calculated one from the Alexandria database"}, "ground_state": {"method": "r²SCAN", "program": "our DFT code", "energy_above_hull_meV_per_atom": 5, "magnetic_order": "ferrimagnetic"}, "notes_on_the_results": {"notes": ["At V, a coarser mesh of k-points changes the gradient by 10%.", "By Löwdin's projections, V's d orbitals hold 3.68 electrons, and dxy + dx²−y² − (dxz + dyz)/2 − dz² is −0.03, with z along the axis of Vzz. These counts move charge from anions to cations, so they compare only between sites with like neighbours, and to about 0.03 electron. A positive imbalance makes Vzz more positive, but uneven p orbitals, which aren't counted, often outweigh it.", "The gradient at Pd1, Pd2, Pd3, Pd4 and Pd5 is what is left of large parts that cancel. In our repeats of gradients over 0.3 × 10²¹ V/m² that passed our other checks, our DFT code's and VASP's sizes differed by over a quarter at 3 of 36 sites of Pd and 12 of 55 of Pt.", "At Mn1, Mn2, Pd1, Pd2, Pd3, Pd4 and Pd5, a coarser mesh of k-points may change the gradient by up to a quarter, or by 0.04 × 10²¹ V/m² where it is small.", "At Mn1 the asymmetry comes out as 0.00, and 55Mn's coupling and highest NQR line as 0.179 and 0.054 MHz. Only Vzz is given as a value, and it shows only that the gradient is near zero, since in a metal so small a one may be mostly the k-mesh's noise."]}, "run_times": {"this_property": ["Our DFT code, r²SCAN single point with electric field gradients, 2 runs (16 atoms, spin-polarised): 55 s (392 k-points) and 83 s (768 k-points) on 16 vCPUs (AMD EPYC).", "Our DFT code, r²SCAN single point (16 atoms, 864 k-points, spin-polarised): 2.1 min on 16 vCPUs (AMD EPYC).", "Together these used 70 vCPU-minutes."]}}